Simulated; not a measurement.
{"formula": "CdZnS2", "space_group": "Pmc2_1", "property": "doping limits", "method": {"name": "r²SCAN supercells of the charged native defects, at one k-point, corrected for their size, and set against HSE06's band edges", "program": "VASP 6.6.1, with our DFT code for the band edges and the permittivity, and pydefect 0.10.1 for the correction", "known_error": "Where two crystals' limits differed by 0.75 eV or more, the one with the lower value had reached the higher measured carrier density in 26 of 26 p-type pairs, mostly against three oxides, and 36 of 47 n-type ones, and in wide gaps the limits can be too hopeful by 0.7 eV or more."}, "notes": ["The limits are from vacancies of Cd, Zn and S; interstitial Cd, Zn and S; the antisites S on Cd, S on Zn, Cd on S and Zn on S. Net charges are in brackets, with any spin. With its electrons paired, each is taken at its usual charges, or, if it has none, at growing charges of both signs, up to one that is too great for it, and beyond 4 only as far as its ions' full charges lead. Unpaired electrons are tried where one of those states has a level for them. A listed state needn't be the defect's stable one anywhere in the gap, and at a high charge may include carriers that the host traps beside it. The supercell has 48 atoms, and its images lie 9.5 Å apart. There, at one mean-value k-point, away from Γ, VASP relaxed 66 defect structures with PBEsol, and then, with r²SCAN, each defect's best at each charge that it held. A relaxation stops, often at its first step in the second functional, once it is predicted to gain under 4 meV more in the first or 8 meV in the second, and that gain is counted. One that runs out of steps may have up to 50 meV left. The size correction (after Kumagai and Oba) uses a static permittivity of 8.6 to 9.1 by axis.", "A limit is the Fermi level at which the first of these native defects costs nothing, and says nothing of whether a dopant dissolves or is shallow.", "The remaining notes are on the crystal's structure and ground state.", "The gap in r²SCAN is typically 20 to 30% too narrow, by our tests."], "caution": "Some of these results are doubtful; see the notes after them.", "values": {"host_band_gap_eV": 2.62, "p_type_limit_above_valence_band_eV": -0.29, "n_type_limit_below_conduction_band_eV": -0.37, "growth_for_these_limits": "the best for each doping"}, "structure": {"cell": {"a": 3.951, "b": 6.937, "c": 6.516}, "sites": [["Cd", "2a", 0, 0.1718, 0], ["Zn", "2b", 0.5, 0.338, 0.4961], ["S", "2a", 0, 0.1803, 0.3903], ["S", "2b", 0.5, 0.3533, 0.8548]], "relaxed_in": "r²SCAN", "starting_structure": "a calculated one from the Alexandria database"}, "ground_state": {"method": "r²SCAN", "program": "our DFT code", "energy_above_hull_meV_per_atom": 13, "magnetic_order": "none"}, "notes_on_the_results": {"notes": ["Aligned by the mean electrostatic potential, HSE06's valence-band top lies 0.42 eV below r²SCAN's, and its conduction-band bottom 0.20 eV above r²SCAN's, whose gap is 2.00 eV with the supercell's settings. The chemical potentials are bounded by the crystal's competing phases, calculated in our DFT code with r²SCAN at 0 K. Any lower form of its own formula is ignored. These energies put the crystal 13 meV per atom above its competing phases of other formulas, which is within the functional's error, so it is taken as level with them, which narrows the chemical potentials' range or fixes them.", "p-type limit: −0.29 eV, counted from the valence-band top into the gap, and so inside the band. Only with the Fermi level there would interstitial Cd (2+) cost nothing. In a gap this wide, the error in that edge leaves it open whether p-type doping is hindered. This is with chemical potentials, counted from the elements at 0 K, of −1.62 eV for Cd, −1.96 eV for Zn and 0.00 eV for S, in equilibrium with elemental S, solid CdS from the Materials Project and solid ZnS from the Materials Project.", "In that growth, with the Fermi level at the valence-band top, the formation energies, in the order in which the donors would pin it, are 0.57 eV for interstitial Cd (2+), 0.62 eV for the S vacancy (2+), 0.76 eV for interstitial Zn (2+), 1.13 eV for S on Zn (2+), 1.14 eV for S on Cd (2+), 2.85 eV for Zn on S (4+), 2.86 eV for Cd on S (4+), 2.86 eV for Cd on S (3+, spin 1/2), 1.17 eV for S on Cd (+, spin 1/2), 2.39 eV for Cd on S (2+), 3.62 eV for Zn on S (3+, spin 1/2), 1.46 eV for S on Zn (+, spin 1/2), 3.19 eV for Zn on S (2+), 2.52 eV for interstitial Zn (+, spin 1/2), 2.71 eV for interstitial Cd (+, spin 1/2), 4.13 eV for Cd on S (+, spin 1/2) and 4.71 eV for Zn on S (+, spin 1/2). Where a defect costs more at a greater charge, by these energies it never takes that charge with the Fermi level in the gap. Interstitial Cd (2+) has 6 S at 2.61 to 2.87 Å, 2 Zn at 2.78 Å and 1 Cd at 2.85 Å.", "n-type limit: −0.37 eV, counted from the conduction-band bottom into the gap, and so inside the band. Only with the Fermi level there would the Zn vacancy (2−) and the Cd vacancy (2−) cost nothing. In a gap this wide, the error in that edge leaves it open whether n-type doping is hindered. This is with chemical potentials, counted from the elements at 0 K, of 0.00 eV for Cd, −0.34 eV for Zn and −1.62 eV for S, in equilibrium with elemental Cd, solid CdS from the Materials Project and solid ZnS from the Materials Project.", "In that growth, with the Fermi level at the conduction-band bottom, the formation energies, in the order in which the acceptors would pin it, are 0.74 eV for the Zn vacancy (2−), 0.75 eV for the Cd vacancy (2−), 2.04 eV for the S vacancy (2−), 3.06 eV for interstitial S (2−), 6.35 eV for Zn on S (4−), 1.69 eV for the S vacancy (−, spin 1/2), 3.45 eV for Zn on S (2−), 6.93 eV for Cd on S (4−), 5.21 eV for Zn on S (3−, spin 1/2), 5.22 eV for Cd on S (3−, spin 1/2), 3.53 eV for Cd on S (2−), 2.72 eV for the Zn vacancy (−, spin 1/2), 2.74 eV for the Cd vacancy (−, spin 1/2), 2.98 eV for Zn on S (−, spin 1/2), 3.16 eV for Cd on S (−, spin 1/2) and 3.74 eV for interstitial S (−, spin 1/2). Where a defect costs more at a greater charge, by these energies it never takes that charge with the Fermi level in the gap. Around the Zn vacancy (2−), its 4 nearest S (at first 2.33 to 2.36 Å away) move about 0.05 Å inwards.", "HSE06 often falls short in a gap this wide. DD-RSH-CAM, a hybrid whose exact exchange follows the crystal's screening in r²SCAN, puts the band edges 3.3 eV apart, by our DFT code and without spin–orbit coupling. With its edges in place of HSE06's, the same defects would give a p-type limit of 0.12 eV and an n-type limit of −0.13 eV. In our tests on four oxides and nitrides, published n-type limits lay within about 0.2 eV of DD-RSH-CAM's, and three p-type ones between the two hybrids'.", "S on Cd (4+), S on Cd (3+), S on Zn (4+) and S on Zn (3+) are left out, since each doesn't hold that charge here, and takes electrons from the valence band or from distant atoms. Whether a defect holds a charge was tested only in PBEsol or r²SCAN, so a state that is left out might be held with the Fermi level between r²SCAN's band edge and HSE06's. The p-type limit lies beyond r²SCAN's own band edge, so such a state could pin the Fermi level sooner. A hole or an electron in a wide orbital that is made of a band's own states is taken to move with that band's edge from r²SCAN to HSE06. The formation energies above include that change, which is 0.42 eV for the Cd vacancy (−, spin 1/2), 0.42 eV for the Zn vacancy (−, spin 1/2), 0.39 eV for Cd on S (4−), 0.20 eV for Cd on S (3−, spin 1/2) and 0.20 eV for Zn on S (3−, spin 1/2).", "Another form of this crystal is 5 meV per atom lower, so this one may be unstable to a distortion that this supercell can't hold."]}, "run_times": {"this_property": ["Our DFT code, r²SCAN single point (8 atoms, 54 k-points): 10 s on 4 vCPUs (AMD EPYC).", "Our DFT code, HSE06 single point (8 atoms, 54 k-points): 39 s on 16 vCPUs (AMD EPYC).", "Our DFT code, r²SCAN single point with band energies (8 atoms, 108 k-points, bands at 4 k-points): 12 s on 4 vCPUs (AMD EPYC).", "Our DFT code, r²SCAN DFPT Γ-point phonons, permittivity and Born charges with their ground state (8 atoms, 90 k-points, further k-points of its own for the field's response): 36 s on 16 vCPUs (AMD EPYC).", "pydefect, finite-size charge corrections, 99 runs: 2 to 3 s each on 4 vCPUs, summing to 3.4 min.", "Our DFT code, r²SCAN DFPT permittivity and Born charges with their ground state (8 atoms, 90 k-points, further k-points of its own for the field's response): 32 s on 16 vCPUs (AMD EPYC).", "Our DFT code, RPA@r²SCAN dielectric matrix at one q-point with its ground state (8 atoms, 2 k-points, 745 empty bands, 150 eV screening cutoff): 10 s on 16 vCPUs (AMD EPYC).", "Our DFT code, DD-RSH-CAM single point (8 atoms, 54 k-points): 31 s on 16 vCPUs (AMD EPYC).", "Its runs, timed or not, include those on the perfect crystal, and any on an element, but not those behind its hull of competing phases."]}}